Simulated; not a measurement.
{"fragment": "SiH3", "formula": "SiH3", "covered_by": "N(CH3)2*, 5 in the cell, or 3.7 a nm²", "face": "C54-TiSi₂(111)", "about": "Part of a network of reactions for the thermal atomic layer deposition of TiSi2 on itself. The slab was cut from the crystal at rev-vdW-DF2's lattice (a = 4.805, b = 8.267, c = 8.541 Å), and is 6.9 Å thick, with its lowest 42% of atoms held and Si outermost. In rev-vdW-DF2 it had the lowest surface energy of 26 endings of 9 low-index faces that aren't polar, each in its smallest cell, at chemical potentials midway between those of the film's equilibria with its two neighbouring solids. In rev-vdW-DF2's tests of this slab with Cl, CO and an adatom, a finer k-mesh than the energies' moved an energy of adsorption by up to 0.01 eV (1.1%), a wider cell (where the site was the same) by 0.006 eV (0.5%), and more held layers by 0.04 eV (3.5%), where the percentages are of those energies' mean size. The film is taken to be this form of the crystal, though it may grow in another, or be amorphous.", "method": "Plane-wave PAW DFT in our DFT code. rev-vdW-DF2 made the structures and vibrations, from starts that learned potentials proposed, and r²SCAN+rVV10, optB88-vdW and RPBE are single points on those structures. optB88-vdW is close kin to rev-vdW-DF2, so their agreement shows little. RPBE has no dispersion, so it binds large fragments too weakly, to the slab and to each other. A star marks what is adsorbed. Energies are electronic, with no zero-point energy unless they say so. PET-MAD ran with D3 dispersion. The slab is Ti24Si48, with its lowest 30 atoms held, in a cell of 1.36 nm² by 25 Å, with a dipole correction. Its k-mesh is 2×2 shifted for structures and 3×3 for energies, which are extrapolated from a Gaussian smearing of 0.2 eV. Each energy had a search for lower electronic states. rev-vdW-DF2's also tested for a magnet, and the other methods have spin only where it found one. In a bond or a structure the slab's atoms are marked (s) and the layer's (l), and z is from the slab's highest atom under the layer alone. Atoms count as bonded within 1.22 times the sum of their covalent radii plus 0.1 Å, and hollows of different stacking aren't told apart. Wavenumbers are with the slab held still, so by the reduced mass the stretch of a bond to one of its atoms is too low, by up to about half where that atom is much the lighter. The layer is held still too, so the stretch of a heavy atom's bond to one of its light atoms can be several times too low. The layer's copies are spectators, and whatever the equation names is added to them. Every structure has that same count, which stay whole on the slab but are arranged anew, and its energy is taken against the layer alone, as its own search arranged it, which needn't be the lowest way. What is added can squeeze the spectators into the rest of a small cell, which can cost more than on a wide face at this coverage. Only a metal atom that is added, bare or in a complex, may bond to spectators, and not if one of its ligands is their like. Any other bond to one counts as another species, and so as another step. Whether such a layer would form, or last at a process's temperature, isn't tested here.", "the_layer_alone_in_rev-vdW-DF2": {"copies_by_their_bonds": {"N to 1 Si and 1 Ti": 3, "N to 1 Si": 2}}, "known_errors": ["Against 9 binding energies of H, O and small molecules on Ru, Rh and Ir, derived from measurements, the mean absolute error was 0.33 eV (29% of the mean size) in rev-vdW-DF2, 0.49 (43%) in r²SCAN+rVV10, 0.33 (29%) in optB88-vdW and 0.29 (25%) in RPBE. In rev-vdW-DF2, all of them were too strong. RPBE's error is mostly that of NH₃ and two alkanes, which it binds too weakly or not at all. In rev-vdW-DF2, 7 differences between them of over 0.2 eV (0.61 on average) were 25% off, and 100% had the right sign. So rev-vdW-DF2 missed our pass mark (0.2 eV and 25%, with differences under 50% off and 85% right in sign). Trends between faces are barely tested. No measured case had a halogen, a precursor or a large ligand, or was on Mo or a compound.", "That check is of clean faces. Among spectators only two values were checked, water's binding among O on Ru and CO's barrier to burning among O on Rh (with 0.44 of a layer, against the measured 0.5), and the mean absolute error was 0.18 eV (20% of the mean size) in rev-vdW-DF2, 0.33 (37%) in r²SCAN+rVV10, 0.18 (21%) in optB88-vdW and 0.27 (30%) in RPBE. These are too few for a pass.", "A lower arrangement may exist. A fragment that is no step's reactant has seldom had such a start.", "Of 161 random states and tops on covered faces, a search twice as long from another seed found one lower by over 0.1 eV for 29 (18%), by 1.12 eV at most, and only a higher one for 25. It found one for 1 of the 2 that had none.", "In 14 random cases with no spin in the narrower cells, VASP's r²SCAN+rVV10 gave the saddles' heights over their two ends within 0.008 eV of this program's on average (1.0% of their mean size), and 0.04 eV at worst."], "search": "The learned potential PET-MAD relaxed 68 starts, and then 32 changes to the lowest. Some were set aside, as one of the slab's atoms left its site (1 start). Another learned potential relaxed the lowest again. DFT relaxed 5 of the proposed structures.", "reaction": "SiH4(g) → SiH3* + 0.5 H2(g)", "its_energy_eV": {"covered": {"rev-vdW-DF2": -0.15, "r²SCAN+rVV10": -0.16, "optB88-vdW": -0.12, "RPBE": 0.64, "range": "0.80 eV, 299% of their mean size (0.04 eV without RPBE)", "signs": "differ, but only by RPBE's"}, "clean": {"rev-vdW-DF2": -0.4, "r²SCAN+rVV10": -0.43, "optB88-vdW": -0.35, "RPBE": 0.02}}, "rise_from_the_clean_face_eV": {"rev-vdW-DF2": 0.25, "r²SCAN+rVV10": 0.26, "optB88-vdW": 0.23, "RPBE": 0.62, "range": "0.39 eV, 115% of their mean size (0.03 eV without RPBE)", "signs": "agree"}, "in_rev-vdW-DF2": {"bonded": "Si to 1 Si and 1 Ti; H to 1 Ti", "bonded_on_the_clean_face": "Si to 1 Si and 1 Ti; H to 1 Ti", "bonds_to_the_slab_Å": {"Si1–Si(s)": [2.31], "Si1–Ti(s)": [2.77], "H4–Ti(s)": [1.91]}, "own_bonds_Å": {"Si1–H2": 1.5, "Si1–H3": 1.5, "Si1–H4": 1.61}, "bader_charge_e": -0.36, "bader_charges_e": {"Si1": 1.58, "H2": -0.65, "H3": -0.65, "H4": -0.64}, "work_function_eV": {"the_layer_alone": 3.29, "with_it": 3.42}, "wavenumbers_cm-1": "114 164 299 399 467 583 724 913 1275 1399 2084 2104", "to_the_nearest_spectators_Å": ["Si1–H(l) 3.04", "Si1–H(l) 3.10", "Si1–H(l) 3.18"], "structure_Å": "Si1 0.00 0.00 1.44; H2 0.84 -0.95 2.24; H3 -0.93 0.67 2.41; H4 -1.07 -0.94 0.69; Ti(s) -0.70 -0.66 -1.17; Si(s) 0.73 1.50 -0.16; H(l) 3.03 0.09 1.12; H(l) -2.31 -1.25 3.09; H(l) -2.99 1.08 1.29"}, "run_times": ["a search for a fragment's layers with the learned potential PET-MAD (180 atoms): 5,243 s on 16 vCPUs (AMD EPYC).", "anneals by molecular dynamics, and relaxations with a learned potential, and not DFT (117 atoms): 127 s on one shared H100.", "relaxations with a learned potential, and not DFT, 2 runs (117 to 121 atoms): 2 to 3 s each on one shared H100.", "rev-vdW-DF2 relaxation of a slab in our DFT code, 10 runs (117 to 121 atoms): 136 to 225 s each on 16 vCPUs (AMD EPYC, Intel Xeon).", "rev-vdW-DF2 single point on a slab in our DFT code, with a search for lower electronic states, 3 runs (117 to 121 atoms): 78 to 221 s each on 16 vCPUs (AMD EPYC, Intel Xeon).", "a search for a fragment's poses with the learned potential PET-MAD (76 atoms): 189 s on 16 vCPUs (AMD EPYC).", "a search for a fragment's poses among spectators with the learned potential PET-MAD (121 atoms): 675 s on 16 vCPUs (AMD EPYC).", "r²SCAN+rVV10 single point on a slab in our DFT code, with a search for lower electronic states, 2 runs (117 to 121 atoms): 179 to 405 s each on 16 vCPUs (AMD EPYC, Intel Xeon).", "optB88-vdW single point on a slab in our DFT code, with a search for lower electronic states, 2 runs (117 to 121 atoms): 63 to 236 s each on 16 vCPUs (AMD EPYC, Intel Xeon).", "RPBE single point on a slab in our DFT code, with a search for lower electronic states, 2 runs (117 to 121 atoms): 45 to 114 s each on 16 vCPUs (AMD EPYC).", "rev-vdW-DF2 force constants of an adsorbate by finite differences in our DFT code (121 atoms): 457 s on 16 vCPUs (AMD EPYC)."]}